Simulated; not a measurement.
{"formula": "Sr4LaTe5", "space_group": "I4/mmm", "property": "optical response and colour of a metal", "method": {"name": "r²SCAN+rVV10", "program": "dft", "known_error": "In our tests on 21 metals, its reflectance near 633 nm missed the measured one by 4 percentage points in the median, but by 19 to 28 in copper, TiN and AuAl₂, and in an earlier test by 38 in VN."}, "notes": ["The spectrum is that of independent particles, without local fields or spin–orbit coupling. The free electrons' damping isn't calculated, but taken as 0.1 eV. The transitions between bands are smeared by 0.1 eV, and their lifetimes, which would smooth peaks and dips, are left out.", "A reflectance is a flat surface's at normal incidence, and the colour is that of its mirror reflection in daylight. They and ε are means over polarisations. The film is free-standing and has that mean ε, and the sunlight is AM1.5G. The sphere is far smaller than the wavelength, and a value for a range is a mean over photon energy.", "r²SCAN+rVV10 misplaces the f levels of La, so the transitions from or to them are unreliable.", "The lowest plasmon is taken as the first energy at which ε₁ rises through zero with an ε₂ under 2, or under 5 if that zero is sharp. The strongest peak of energy loss can lie far higher."], "values": {"unscreened_plasma_energy_of_free_electrons_eV": 2.04, "least_unscreened_plasma_energy_over_polarisations_eV": 0.7, "polarisation_of_plasmon_and_onset": "across c", "lowest_plasmon_eV": 0.94, "interband_onset_eV": 1.14, "width_of_clear_window_above_plasmon_eV": 0.21, "reflectance_percent": {"450 nm": 23, "550 nm": 17, "633 nm": 15, "650 nm": 14}, "permittivity_at_633_nm": {"ε1": 4.9, "ε2": 0.48}, "interband_ε2": {"0.5 eV": 2.6, "0.75 eV": 6.5, "1 eV": 1.2, "1.25 eV": 2.1, "1.5 eV": 1.7, "2 eV": 0.44, "3 eV": 2.5, "5 eV": 7.1}, "colour_CIELAB": {"L*": 48, "a*": 1, "b*": -11, "C*": 11}, "sunlight_absorbed_by_an_opaque_piece_percent": 78, "daylight_through_a_10_nm_film_percent": 89, "width_of_hyperbolic_range_eV": 0.28, "absorption_of_a_small_sphere_in_water_um2_per_um3": {"400 to 700 nm": 1.8, "700 to 1350 nm": 5.9}, "mean_interband_ε2_from_800_to_2500_nm": 3.6}, "structure": {"cell": {"a": 4.667, "c": 33.144}, "sites": [["Sr", "4e", 0, 0, 0.1997], ["Sr", "4e", 0, 0, 0.4005], ["La", "2a", 0, 0, 0], ["Te", "2b", 0, 0, 0.5], ["Te", "4e", 0, 0, 0.0987], ["Te", "4e", 0, 0, 0.3003]], "relaxed_in": "r²SCAN+rVV10", "starting_structure": "a calculated one from the Alexandria database"}, "ground_state": {"method": "r²SCAN+rVV10", "program": "dft", "energy_above_hull_meV_per_atom": 19, "magnetic_order": "none"}, "notes_on_the_results": {"notes": ["The free electrons' plasma energy is 2.04 eV (2.5 across c and 0.7 along c). The plasmon is given for light polarised across c, where the crystal conducts best. With the transitions between bands, the lowest plasmon lies at 0.94 eV, where that polarisation's ε₁ rises through zero and ε₂, with the free electrons' part, is 0.92. By axis, the lowest plasmons are: 0.94 eV across c and none under 8 eV (a zero at 0.15 eV is too damped) along c.", "Up to 8 eV, the mean ε₂ of the transitions between bands has local peaks of 11 at 0.6 eV, 2.3 at 1.3 eV and 8.6 at 5.6 eV. For light polarised across c, the ε₂ of the transitions between bands first reaches 1 at 1.14 eV. It stays under 1 from the plasmon up to 1.14 eV, which is a clear window of 0.21 eV.", "At 633 nm, depending on the polarisation, it reflects 13% across c and 17% along c, a contrast of 3 points by the unrounded values.", "Between 0.5 and 5 eV, a small sphere of it in water absorbs with its most prominent peak at 0.77 eV, where its cross-section for each volume is 39 μm² per μm³ and ε is −3.4 + 1.5i for the polarisation that absorbs most. The sphere's plasmon needs ε₁ near −3.5 and a small ε₂.", "From 0.3 eV, the lowest energy that is looked at, to 0.58 eV the crystal is hyperbolic: ε₁ is negative for one polarisation and positive for another, and in both larger in size than ε₂. The loss matters least at 0.49 eV, where ε is −18 + 4.9i across c and 28 + 6.5i along c. Its upper end is set by the positive ε₁, and just beyond it ε is 25 + 28i along c."]}, "run_times": {"this_property": ["r²SCAN+rVV10 single point with independent-particle optics (10 atoms, 243 k-points, 128 empty bands, k·p interpolation between the k-points): 66 min on 4 vCPUs (AMD EPYC)."]}}